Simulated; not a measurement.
{"formula": "La3Ga5GeO14", "space_group": "P321", "property": "electronic permittivity and Born charges", "method": {"name": "HSE06 perturbation theory, with the ions held, on the structure from r²SCAN", "program": "dft", "known_error": "In our tests of HSE06 on 19 crystals without moments, the electronic permittivity was typically 2% from the measured one, and at worst 35% too low."}, "notes": ["The indices and the reflectance, at normal incidence, hold well below the gap and above the vibrations, and the polarisability is by Clausius and Mossotti's relation. A single permittivity is a mean over directions, and the single index and the reflectance follow from the mean electronic permittivity. The principal indices are listed lowest first, and the birefringence is their spread.", "Tensors have x along a and y in the plane of a and b, and a Born tensor is that of the atom at its site's listed position, with a row for each direction of the field. An element's sites are numbered in the structure's order.", "The structure's stability wasn't tested in HSE06.", "The remaining notes are on the crystal's structure and ground state.", "The gap in r²SCAN is typically 20 to 30% too narrow, by our tests."], "structure": {"cell": {"a": 8.234, "c": 5.067}, "sites": [["La", "3e", 0.4231, 0, 0], ["Ga", "2d", "1/3", "2/3", 0.4692], ["Ga", "3f", 0.7635, 0, 0.5], ["Ge", "1a", 0, 0, 0], ["O", "2d", "1/3", "2/3", 0.8245], ["O", "6g", 0.0785, 0.2122, 0.7731], ["O", "6g", 0.1491, 0.6946, 0.3064]], "relaxed_in": "r²SCAN", "starting_structure": "a guess, made by putting other elements into another crystal's structure, and relaxing or resizing it with learned potentials"}, "values": {"electronic_permittivity": 3.61, "refractive_index": 1.9, "principal_refractive_indices": [1.897, 1.897, 1.904], "birefringence": 0.006, "reflectance_below_the_gap": 0.096, "electronic_polarisability_Å3_per_formula_unit": 33.0, "electronic_permittivity_tensor": [[3.6, 0, 0], [0, 3.6, 0], [0, 0, 3.62]], "born_charges_e": [{"site": "La", "mean": 4.09, "tensor": [[4.47, 0, 0], [0, 4.17, -0.17], [0, -0.08, 3.62]]}, {"site": "Ga1", "mean": 2.59, "tensor": [[2.46, -0.08, 0], [0.08, 2.46, 0], [0, 0, 2.86]]}, {"site": "Ga2", "mean": 3.03, "tensor": [[3.11, 0, 0], [0, 2.77, 0.21], [0, 0.04, 3.22]]}, {"site": "Ge", "mean": 4.01, "tensor": [[3.9, 0, 0], [0, 3.9, 0], [0, 0, 4.21]]}, {"site": "O1", "mean": -2.19, "tensor": [[-2.14, 0.05, 0], [-0.05, -2.14, 0], [0, 0, -2.3]]}, {"site": "O2", "mean": -2.2, "tensor": [[-2.05, 0.24, 0.49], [0.25, -2.29, 0.17], [0.44, 0.1, -2.27]]}, {"site": "O3", "mean": -2.16, "tensor": [[-2.4, 0.16, 0.09], [0.08, -2.04, -0.3], [0.08, -0.29, -2.04]]}]}, "ground_state": {"method": "r²SCAN", "program": "dft", "energy_above_hull_meV_per_atom": 0, "magnetic_order": "none"}, "run_times": {"this_property": ["HSE06 single point (23 atoms, 9 k-points): 13 s on 16 vCPUs (AMD EPYC).", "HSE06 DFPT permittivity and Born charges with their ground state (23 atoms, 9 k-points, further k-points of its own for the field's response): 67 s on 16 vCPUs (AMD EPYC).", "Together these used 21 vCPU-minutes."]}}